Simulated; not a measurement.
{"formula": "C10H18N8O14U", "space_group": "P-1", "property": "refractive index and optical absorption", "method": {"name": "r²SCAN+rVV10 by independent particles, moved to HSE06's gap, without excitons, local fields, phonons or spin–orbit coupling", "program": "dft", "known_error": "In our tests on three crystals of molecules or rare-gas atoms the refractive index was 6 to 9% too high, partly because their relaxed cells are denser than the measured ones."}, "notes": ["The onsets rest on HSE06's gap, which is too narrow in such crystals, and leave out excitons, which lower a real edge and so take back much of that error, or reverse it. In our two tests, that gap lay 0.3 and 0.4 eV above the measured edge of absorption.", "Coordinates of k are in the reciprocal axes of the conventional cell.", "The remaining notes are on the crystal's structure and ground state.", "In a crystal of molecules, the gap in r²SCAN+rVV10 was typically 35 to 45% narrower than by G₀W₀ in our tests.", "With spin–orbit coupling a gap in r²SCAN+rVV10 is usually too narrow, so it needn't be nearer the real one than the gap without."], "caution": "Some of these results are doubtful; see the notes after them.", "structure": {"cell": {"a": 7.981, "b": 8.262, "c": 8.458, "alpha": 91.32, "beta": 98.99, "gamma": 111.52}, "sites": [["U", "1a", 0, 0, 0], ["C", "2i", 0.027, 0.5907, 0.3], ["C", "2i", 0.0428, 0.2536, 0.5255], ["C", "2i", 0.2013, 0.3592, 0.6212], ["C", "2i", 0.2793, 0.5788, 0.8602], ["C", "2i", 0.2921, 0.812, 0.477], ["O", "2i", 0.0906, 0.8951, 0.1508], ["O", "2i", 0.1325, 0.2806, 0.1563], ["O", "2i", 0.2011, 0.9391, 0.826], ["O", "2i", 0.3203, 0.1855, 0.9679], ["O", "2i", 0.3497, 0.2445, 0.3265], ["O", "2i", 0.3693, 0.5041, 0.2663], ["O", "2i", 0.4913, 0.0956, 0.8396], ["N", "2i", 0.0972, 0.7116, 0.4243], ["N", "2i", 0.1538, 0.4551, 0.729], ["N", "2i", 0.2896, 0.3436, 0.2528], ["N", "2i", 0.3447, 0.075, 0.8762], ["H", "2i", 0.0174, 0.1597, 0.4255], ["H", "2i", 0.1051, 0.5416, 0.2327], ["H", "2i", 0.2031, 0.6382, 0.921], ["H", "2i", 0.3171, 0.8499, 0.605], ["H", "2i", 0.3425, 0.3783, 0.6215], ["H", "2i", 0.3407, 0.5097, 0.9441], ["H", "2i", 0.3311, 0.9274, 0.41], ["H", "2i", 0.3682, 0.7317, 0.4528], ["H", "2i", 0.3857, 0.6796, 0.8124]], "relaxed_in": "r²SCAN+rVV10", "starting_structure": "a measured one from the Crystallography Open Database"}, "values": {"refractive_index_at_long_wavelengths": 1.66, "electronic_permittivity": 2.77, "refractive_index_at_589_nm": 1.69, "refractive_index_at_589_nm_by_polarisation": {"at 30° from c": 1.58, "at 34° from b": 1.71, "at 42° from a": 1.77}, "birefringence_at_long_wavelengths": 0.176, "birefringence_at_589_nm": 0.192, "abbe_number": 34, "onset_of_direct_absorption_at_1_per_μm_eV": 3.8, "onset_above_band_gap_eV": 0.15, "onset_of_direct_absorption_at_10_per_μm_eV": 5.04, "direct_absorption_at_589_nm_per_μm": 0, "efficiency_of_an_ideal_solar_cell_0.5_μm_thick_by_direct_absorption_percent": 0.2}, "ground_state": {"method": "r²SCAN+rVV10", "program": "dft", "energy_above_hull_meV_per_atom": 487, "magnetic_order": "none"}, "notes_on_the_results": {"notes": ["Every transition is moved up by 1.43 eV, which makes the least direct gap 3.65 eV, as in HSE06. That is also its band gap.", "The transition across r²SCAN+rVV10's least direct gap, at the zone-boundary point k = (0, 0.5, 0), is forbidden or nearly so: its Kane energy 2|p|²/m is under 0.01 eV. No transition at that point up to 3.0 eV higher has a mean Kane energy of 1 eV.", "Some polarisation reaches 1 per μm at 3.79 eV, but from 3.93 to 4.19 eV none does, and only at 5.33 eV do they all. The first polarisation lies at 46° from b and the last at 35° from b, 77° apart. In between, the strongest absorption falls back to 0.00 per μm, at 4.04 eV.", "Up to 11 eV, the mean ε₂, smoothed by 0.1 eV, has 7 peaks, of which the lowest in energy and the most prominent are 0.27 at 4.4 eV, 1.1 at 5.1 eV, 5.5 at 7.2 eV and 1.6 at 9.2 eV.", "Local fields, which are strong in a molecule or a molecular ion, would lower the index most along its bonds, and can halve the birefringence, though they hardly changed a carbonate's. With an empty 5f shell, the real absorption can begin far under HSE06's gap. UO₃'s begins about 1 eV under it (Wei et al., Chem. Sci. 16, 6744, 2025), and uranyl salts absorb from 2.5 eV (Skrodzki et al., Sci. Rep. 8, 11629, 2018), though our HSE06 gives UO₂F₂ a gap of 5.0 eV. If p, d or f levels of uranium form a band edge, spin–orbit coupling mixes them, which can brighten a weak or forbidden transition, though not one that parity forbids, and can shrink the spread between polarisations. r²SCAN+rVV10 misplaces the f levels of uranium, so the transitions from or to them are unreliable.", "Spin–orbit coupling, which is left out, narrows the least direct gap by 0.19 eV, and may move the onsets by as much.", "A weaker band lies below the main absorption, and the onset at 1 per μm may be either's.", "A uranyl group also absorbs light from about 2.5 eV (Skrodzki et al., 2018, Sci. Rep. 8, 11629), by an excitation within the group, which a band gap leaves out."]}, "run_times": {"this_property": ["HSE06 single point with band energies (51 atoms, 3×3×3 k-mesh, bands at 8 k-points): 5.7 min on 32 vCPUs (Intel Xeon).", "r²SCAN+rVV10 single point with independent-particle optics (51 atoms, 36 k-points, 18-point k-mesh for the optics, 234 bands, k·p interpolation between the k-points): 20 s on 16 vCPUs (AMD EPYC).", "r²SCAN+rVV10 single point with independent-particle optics (51 atoms, 36 k-points, 1 k-point for the optics, 79 empty bands): 60 s on 16 vCPUs (Intel Xeon).", "Together these used 3.4 vCPU-hours."]}}